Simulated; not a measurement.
{"formula": "Fr2TeCl4", "space_group": "I4/mmm", "property": "refractive index and optical absorption", "method": {"name": "r²SCAN+rVV10 by independent particles, moved to HSE06's gap, without excitons, local fields, phonons or spin–orbit coupling", "program": "dft", "known_error": "In our tests on 54 crystals with direct gaps over 1.2 eV, it missed the refractive index measured below the gap by 3% on average, while Abbe numbers were about a quarter too high, and absorption near the edge was often only half the measured."}, "notes": ["Local fields, which are strong in a molecule or a molecular ion, would lower the index most along its bonds, and can halve the birefringence. If p, d or f levels of Te form a band edge, spin–orbit coupling mixes them, which can brighten a weak or forbidden transition, though not one that parity forbids, and can shrink the spread between polarisations.", "The onsets share the error of HSE06's gap. In our tests on 150 semiconductors to which it gave 1 to 4 eV, HSE06 missed the measured gap by 0.3 eV on average, and was up to about 1 eV too narrow in ionic ones.", "Coordinates of k are in the reciprocal axes of the conventional cell.", "The remaining notes are on the crystal's structure and ground state.", "Nearly all the compounds of Fr from which the hull is built are copies of like elements' compounds, so a missing competing phase is likelier than usual.", "The gap of a halide in r²SCAN+rVV10 is typically 25 to 35% too narrow, by our tests."], "structure": {"cell": {"a": 7.61, "c": 9.507}, "sites": [["Fr", "4d", 0, 0.5, 0.25], ["Te", "2a", 0, 0, 0], ["Cl", "8h", 0.243, 0.243, 0]], "relaxed_in": "r²SCAN+rVV10", "starting_structure": "a guess, made by putting other elements into another crystal's structure, with its cell estimated from like compounds, by learned potentials and a fit to DFT's volumes"}, "values": {"refractive_index_at_long_wavelengths": 1.82, "electronic_permittivity": 3.32, "refractive_index_at_589_nm": 1.88, "refractive_index_at_589_nm_by_polarisation": {"across c": 1.98, "along c": 1.66}, "birefringence_at_long_wavelengths": 0.267, "birefringence_at_589_nm": 0.313, "abbe_number": 20, "onset_of_direct_absorption_at_1_per_μm_eV": 4.69, "onset_above_band_gap_eV": 1.44, "onset_of_direct_absorption_at_10_per_μm_eV": 4.72, "direct_absorption_at_589_nm_per_μm": 0, "efficiency_of_an_ideal_solar_cell_0.5_μm_thick_by_direct_absorption_percent": 0.7}, "ground_state": {"method": "r²SCAN+rVV10", "program": "dft", "energy_above_hull_meV_per_atom": 67, "magnetic_order": "none"}, "notes_on_the_results": {"notes": ["Every transition is moved up by 0.74 eV, which makes the least direct gap 3.32 eV, as in HSE06. The band gap in HSE06 is 3.25 eV, and without phonons nothing is absorbed between the two.", "The transition across r²SCAN+rVV10's least direct gap, at a point near k = (0.56, 0, 0), is weak: its Kane energy 2|p|²/m is 0.03 eV, as a mean over polarisations (0.00 across c and 0.09 along c). The first transition at that point whose mean Kane energy is 1 eV or more lies 1.43 eV higher.", "Direct absorption that is under 1 per μm, but can still matter in a thick piece, begins at the least direct gap of 3.32 eV.", "Some polarisation reaches 1 per μm at 3.33 eV, and each has done so by 4.69 eV. But they don't all reach it at once until 5.39 eV. By axis, it is first reached at 4.69 eV across c and 3.33 eV along c.", "Up to 10 eV, the mean ε₂, smoothed by 0.1 eV, has peaks of 5.6 at 5.0 eV, 5.4 at 6.1 eV and 3.6 at 6.7 eV."]}, "run_times": {"this_property": ["HSE06 single point with band energies (7 atoms, 45 k-points, bands at 6 k-points): 17 s on 16 vCPUs (Intel Xeon).", "r²SCAN+rVV10 single point with independent-particle optics, 2 runs (7 atoms, 75 k-points): 39 s (1 k-point for the optics, 19 empty bands) and 3.0 min (47 empty bands, k·p interpolation between the k-points) on 4 vCPUs (Intel Xeon).", "Together these used 19 vCPU-minutes."]}}